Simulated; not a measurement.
{"formula": "Ba2Sr2As2O", "space_group": "I4/mmm", "property": "electric field gradients and quadrupole couplings", "method": {"name": "r²SCAN+rVV10", "program": "dft", "known_error": "In our tests on 74 crystals, 83 quadrupole couplings of various elements lay typically 10% from the measured ones, and within 25% four times in five, though small ones can be far off."}, "notes": ["The gradients are for atoms at rest. Vzz is the tensor's principal value of largest size. A coupling is the size of eQVzz/h, for the isotope's tabulated quadrupole moment Q (Stone, IAEA, INDC(NDS)-0833, 2021)."], "caution": "The crystal's structure or ground state is in some doubt; see the notes after the results.", "structure": {"cell": {"a": 4.904, "c": 17.041}, "sites": [["Ba", "4e", 0, 0, 0.1717], ["Sr", "4c", 0, 0.5, 0], ["As", "4e", 0, 0, 0.3691], ["O", "2a", 0, 0, 0]], "relaxed_in": "r²SCAN+rVV10", "starting_structure": "a calculated one, made by putting other elements into a structure from the Materials Project or the Crystallography Open Database and relaxing it with the learned potential PET-OMat"}, "values": {"sites": {"Ba": {"Vzz_1e21_V_per_m2": -3.45, "asymmetry": 0.0, "isotope": "137Ba", "quadrupole_coupling_size_MHz": 19.7, "highest_NQR_line_MHz": 9.85}, "Sr": {"Vzz_1e21_V_per_m2": -12.1, "asymmetry": 0.0, "isotope": "87Sr", "quadrupole_coupling_size_MHz": 89.1, "highest_NQR_line_MHz": 14.8}, "As": {"Vzz_1e21_V_per_m2": -2.82, "asymmetry": 0.0, "Vzz_axis": "along c (towards a neighbouring Ba)", "isotope": "75As", "quadrupole_coupling_size_MHz": 21.2, "highest_NQR_line_MHz": 10.6}, "O": {"Vzz_1e21_V_per_m2": 3.11, "asymmetry": 0.0, "isotope": "17O", "quadrupole_coupling_size_MHz": 1.93, "highest_NQR_line_MHz": 0.578}}}, "ground_state": {"method": "r²SCAN+rVV10", "program": "dft", "energy_above_hull_meV_per_atom": 0, "magnetic_order": "none"}, "notes_on_the_results": {"notes": ["By Löwdin's projections, As's p orbital along the axis of Vzz holds 1.38 electrons, and the two across it 1.34 each on average. These counts move charge from anions to cations, so they compare only between sites with like neighbours, and to about 0.03 electron. In our tests an imbalance of under 0.2 electron followed the gradient poorly.", "The remaining notes are on the crystal's structure and ground state.", "At its size, the gap in r²SCAN+rVV10 is typically 20 to 40% too narrow, by our tests, and can be under half the real one."]}, "run_times": {"this_property": ["r²SCAN+rVV10 single point with electric field gradients (7 atoms, 243 k-points): 13 s on 4 vCPUs (AMD EPYC).", "r²SCAN+rVV10 single point (7 atoms, 243 k-points): 15 s on 4 vCPUs (AMD EPYC).", "Together these used 1.9 vCPU-minutes."]}}